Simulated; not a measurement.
{"formula": "Zr3SiC", "space_group": "Cmcm", "property": "vacancy", "of": {"defect": "Si vacancy", "charge": 0}, "method": {"name": "r²SCAN supercell, relaxed in a fixed cell", "program": "dft", "known_error": "In 25 pure metals the vacancy's energy was 0.3 eV from the measured one on average and up to 1.1 eV off; no alloy or metallic compound was checked, and of magnetic compounds only two oxides, whose O vacancies were 0.3 and 0.9 eV too high."}, "notes": ["It is in a supercell of 60 atoms that repeats every 10.5 Å.", "In the compound the chemical potential of Si is at most its element's, and wherever it is lower, the vacancy costs less by as much."], "values": {"formation_energy_with_its_atom_put_in_its_element_eV": 3.38, "the_same_with_no_atom_moved_eV": 3.54, "element_as": "Si (space group Fd-3m)", "change_of_net_moment_muB": 0.0}, "structure": {"cell": {"a": 3.491, "b": 11.212, "c": 8.821}, "sites": [["Zr", "4c", 0, 0.0583, 0.25], ["Zr", "8f", 0, 0.3689, 0.0512], ["Si", "4c", 0, 0.7489, 0.25], ["C", "4a", 0, 0, 0]], "relaxed_in": "r²SCAN", "starting_structure": "a calculated one from the Alexandria database"}, "ground_state": {"method": "r²SCAN", "program": "dft", "energy_above_hull_meV_per_atom": 29, "magnetic_order": "none"}, "notes_on_the_results": {"notes": ["Relaxing moves the nearest atoms: 8 Zr by between 0.03 Å inwards and 0.11 Å outwards.", "A learned potential (PET-OMat) gave DFT its first guess, and found no other low minimum by pushing the atoms around this vacancy."]}, "run_times": {"this_property": ["The learned potential PET-OMat, relaxations of a supercell with a vacancy (59 atoms, 1 defect position): 23 s on 16 vCPUs (Intel Xeon).", "r²SCAN relaxation in a fixed cell, 2 runs (16 k-points, 4 steps): 28 s (60 atoms) and 29 s (59 atoms) on 16 vCPUs (AMD EPYC).", "r²SCAN single point, 5 runs: from 10 s (10 atoms, 864 k-points) to 84 s (59 atoms, 144 k-points) on 16 vCPUs, summing to 3.9 min.", "r²SCAN single point (10 atoms, 96 k-points): 9 s on 4 vCPUs (AMD EPYC).", "Together these used 84 vCPU-minutes.", "Its runs, timed or not, include those on the perfect crystal, but not any shared ones behind its element's energy."]}}